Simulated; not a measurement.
{"formula": "ZnAs", "space_group": "Pbca", "property": "point defect", "of": {"defect": "As vacancy"}, "method": {"name": "r²SCAN supercell at one k-point, searched from several starting structures in PBEsol, corrected for its size, and set against HSE06's band edges", "program": "VASP 6.6.1, with our DFT code for the band edges and the permittivity, and pydefect 0.10.1 for the correction"}, "notes": ["Charges from +3 to −3 were calculated, in a supercell of 64 atoms whose images lie 11.4 Å apart. There, at one mean-value k-point, away from Γ, VASP relaxed 19 defect structures with PBEsol, and then, with r²SCAN, the best at each charge that the defect held. A relaxation stops, often at its first step in the second functional, once it is predicted to gain under 4 meV more in the first or 8 meV in the second, and that gain is counted. One that runs out of steps may have up to 50 meV left. The size correction (after Kumagai and Oba) uses a static permittivity of 21 to 25 by axis."], "values": {"host_band_gap_eV": 0.9, "stable_charges": [1, -1, -2, -3], "transition_levels": [{"charges": "+1/-1", "above_valence_band_eV": 0.29, "below_conduction_band_eV": 0.61}, {"charges": "-1/-2", "above_valence_band_eV": 0.38, "below_conduction_band_eV": 0.52}, {"charges": "-2/-3", "above_valence_band_eV": 0.45, "below_conduction_band_eV": 0.45}], "formation_energy_with_fermi_level_at_valence_band_top_eV": {"+1": 1.67, "-1": 2.24, "-2": 2.62, "-3": 3.07}, "formation_energy_with_fermi_level_in_mid_gap_eV": 1.72, "growth_for_these_energies": {"favours_the_defect": "most", "chemical_potentials_from_elements_at_0_K_eV": {"As": -0.23}, "in_equilibrium_with": ["the phases into which the crystal would decompose, in its place", "solid Zn₃As₂ from the Materials Project", "solid ZnAs₂ from the Materials Project"]}, "unpaired_electrons": {"+1": 0, "-1": 0, "-2": 1, "-3": 0}, "capture_of_a_carrier": {"charge_before": -2, "captures": "electron", "zero_phonon_line_eV": 0.45, "relaxation_energy_eV": 0.16, "mean_phonon_energy_meV": 19, "huang_rhys_factor": 8.8, "classical_barrier_to_nonradiative_capture_eV": 0.13, "emission_peak_if_radiative_eV": 0.29, "emission_width_at_300_K_eV": 0.22}}, "structure": {"cell": {"a": 5.676, "b": 7.24, "c": 7.563}, "sites": [["Zn", "8c", 0.0361, 0.1149, 0.1333], ["As", "8c", 0.1367, 0.5738, 0.8991]], "relaxed_in": "r²SCAN", "starting_structure": "a measured one from the Crystallography Open Database"}, "ground_state": {"method": "r²SCAN", "program": "our DFT code", "energy_above_hull_meV_per_atom": 23, "magnetic_order": "none"}, "notes_on_the_results": {"notes": ["Aligned by the mean electrostatic potential, HSE06's valence-band top lies 0.16 eV below r²SCAN's, and its conduction-band bottom 0.13 eV above r²SCAN's, whose gap is 0.61 eV with the supercell's settings. Unless it is said below, a deep level stays put while those edges move, so its depth changes by that edge's shift.", "The level (+1/−1) takes more than one electron at once (negative U), and there the charge 0 lies 0.28 eV higher by a hydrogen-like estimate.", "At a charge of +1, its nearest As (at first 2.43 Å away) moves about 0.65 Å inwards, and its 4 nearest Zn (at first 2.47 to 2.66 Å away) move by 0.2 to 0.5 Å outwards. At a charge of −1, one Zn atom nearby moves 2.4 Å, into the empty site, and then has 1 As at 2.40 Å and 2 Zn at 2.52 to 2.58 Å. At a charge of −2, with one unpaired electron and 46% of the atoms' spin on four Zn and two As, one Zn atom nearby moves 2.6 Å, into the empty site, and then has 1 As at 2.41 Å and 4 Zn at 2.49 to 2.68 Å. At a charge of −3, one Zn atom nearby moves 2.6 Å, into the empty site, and then has 1 As at 2.42 Å and 4 Zn at 2.45 to 2.60 Å.", "These energies put the crystal 23 meV per atom above its competing phases of other formulas, which is within the functional's error, so it is taken as level with them, which narrows the chemical potentials' range or fixes them.", "At a charge of −2 the defect can capture an electron from the conduction-band bottom, which frees 0.45 eV. The atoms then move, by 2.7 amu^½ Å in mass-weighted distance, and give 0.16 eV to phonons, so the emission peaks at 0.29 eV. Of that relaxation, 0.03 eV is the correction for the cell's size, mostly for the ions' polarisation beyond it. The motion and its forces are only those within the cell. By the forces that set off that motion, the phonons' mean energy is 19 meV, and so the Huang–Rhys factor is 8.8. That makes the band 0.13 eV wide at half its height in the cold, and 0.22 eV at 300 K. The two states' parabolas cross 0.13 eV up, which is the classical barrier to capture without light. Any error in HSE06's gap passes into these energies. Stiff modes rule the phonons' mean energy, so the Huang–Rhys factor is a lower bound. In our tests in GaN, this method's emission peaks were 0.15 to 0.9 eV too low.", "The charge −2 is stable by only 0.03 eV, which is within this method's error, so it may not be stable at all. At a charge of −1, −2 and −3 it has in effect become Zn on As's site beside a vacancy of Zn. No barrier to that change was calculated, so a plain vacancy may persist, with other levels. Only the nearest neighbours are listed, so longer bonds may be left out.", "The remaining notes are on the crystal's structure and ground state.", "At its size, the gap in r²SCAN is typically 20 to 40% too narrow, by our tests, and can be under half the real one."], "on_the_method": {"known_error": "This sort of defect wasn't checked systematically, but donors' levels deeper than 0.1 eV were 0.4 eV from measured ones on average, and anion vacancies' 0.6 eV; formation energies were 0.5 eV off for Schottky and Frenkel pairs, nearly all in halides, and a like calculation of neutral oxygen vacancies was 0.8 eV off."}}, "run_times": {"this_property": ["Our DFT code, r²SCAN single point (16 atoms, 36 k-points): 6 s on 4 vCPUs (Intel Xeon 6975P-C).", "Our DFT code, HSE06 single point with band energies (16 atoms, 54 k-points, bands at 7 k-points): 4.7 min on 16 vCPUs (AMD EPYC).", "Our DFT code, r²SCAN single point with band energies (16 atoms, 64 k-points, bands at 4 k-points): 10 s on 4 vCPUs (Intel Xeon 6975P-C).", "Our DFT code, r²SCAN DFPT Γ-point phonons, permittivity and Born charges with their ground state (16 atoms, 72 k-points, 336-point k-mesh for the density and further k-points of its own for the field's response): 9 s on one H100 GPU.", "pydefect, finite-size charge corrections, 22 runs: 2 to 4 s each on 4 vCPUs (AMD EPYC), summing to 54 s.", "Its runs, timed or not, include those on the perfect crystal, and any on an element, but not those behind its hull of competing phases."]}}